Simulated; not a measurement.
{"formula": "YPdAu2", "space_group": "Pmmn", "property": "electric field gradients and quadrupole couplings", "method": {"name": "r²SCAN", "program": "our DFT code", "known_error": "These runs use's own PAW data, which differ from the ground state's."}, "notes": ["The gradients are for atoms at rest. Vzz is the tensor's principal value of largest size. A coupling is the size of eQVzz/h, for the isotope's tabulated quadrupole moment Q (Stone, IAEA, INDC(NDS)-0833, 2021).", "Spin–orbit coupling is left out, which can move the gradients at and beside Au. In our tests it moved some heavy elements' by next to nothing, and Bi's in Bi₂Se₃ by over half."], "caution": "Some of these results are doubtful; see the notes after them.", "values": {"sites": {"Y": {"Vzz_1e21_V_per_m2": 3.62, "asymmetry": 0.25}, "Pd": {"Vzz_1e21_V_per_m2": 14.8, "asymmetry": 0.21, "isotope": "105Pd", "quadrupole_coupling_size_MHz": 236, "highest_NQR_line_MHz": 70.2}, "Au": {"Vzz_1e21_V_per_m2": -9.13, "asymmetry": 0.06, "Vzz_axis": "along b (towards a neighbouring Au)", "isotope": "197Au", "quadrupole_coupling_size_MHz": 121, "highest_NQR_line_MHz": 60.4}}}, "structure": {"origin_choice": 2, "cell": {"a": 5.005, "b": 5.655, "c": 5.317}, "sites": [["Y", "2a", 0.25, 0.25, 0.1502], ["Pd", "2b", 0.25, 0.75, 0.1769], ["Au", "4e", 0.25, 0.5023, 0.662]], "relaxed_in": "r²SCAN", "starting_structure": "a calculated one, made by putting other elements into a structure from the Materials Project or the Crystallography Open Database and relaxing it with the learned potential PET-OMat"}, "ground_state": {"method": "r²SCAN", "program": "our DFT code", "energy_above_hull_meV_per_atom": 3, "magnetic_order": "none"}, "notes_on_the_results": {"notes": ["Among the atoms of Au, Vzz lies along 2 different directions.", "By Löwdin's projections in our DFT code, Au's d orbitals hold 9.65 electrons, and dxy + dx²−y² − (dxz + dyz)/2 − dz² is +0.02, with z along the axis of Vzz. These counts move charge from anions to cations, so they compare only between sites with like neighbours, and to about 0.03 electron. A positive imbalance makes Vzz more positive, but uneven p orbitals, which aren't counted, often outweigh it.", "The gradient at Pd is what is left of large parts that cancel. In our repeats of gradients over 0.3 × 10²¹ V/m² that passed our other checks, our DFT code's and VASP's sizes differed by over a quarter at 3 of 36 sites of Pd.", "The gradient at Au is less sure than the known error says. Those of linear gold(I) were 11 to 38% too small, and those of square-planar gold(III) up to 1.9 mm/s off, most of all where the measured one is near zero.", "At Y and Pd, a coarser mesh of k-points may change the gradient by up to a quarter, or by 0.04 × 10²¹ V/m² where it is small."]}, "run_times": {"this_property": ["Our DFT code, r²SCAN single point with electric field gradients (8 atoms, 2,640 k-points): 87 s on 4 vCPUs (Intel Xeon).", "Our DFT code, r²SCAN single point with electric field gradients on a coarser k-mesh as a check (8 atoms, 1,260 k-points): 1.7 min on 4 vCPUs (Intel Xeon).", "Our DFT code, r²SCAN single point (8 atoms, 588 k-points): 33 s on 4 vCPUs (AMD EPYC).", "Together these used 15 vCPU-minutes."]}}